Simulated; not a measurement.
{"formula": "C6H8N4O2", "space_group": "P2_1/c", "property": "spin–orbit splittings at the band edges", "method": {"name": "r²SCAN with spin–orbit coupling", "program": "dft", "known_error": "In our tests on 11 semiconductors with no atom heavier than tellurium, r²SCAN's split-off energies were typically 5% under the measured ones (in Carrier and Wei, arXiv:cond-mat/0403409), while its gaps are usually too narrow, and its spin splittings have had only one test against measurement (Sakano et al., arXiv:1205.3005)."}, "notes": ["The bands, and so the gap, were made self-consistent with spin–orbit coupling, with no atom moved.", "The crystal has an inversion, which with time reversal keeps every level twofold, so no band's spins are split.", "Coordinates of k are in the reciprocal axes of the conventional cell."], "caution": "The crystal's structure or ground state is in some doubt; see the notes after the results.", "structure": {"cell": {"a": 3.492, "b": 12.875, "c": 6.871, "beta": 92.9}, "sites": [["C", "4e", 0.0708, 0.0609, 0.1709], ["C", "4e", 0.1348, 0.6058, 0.4842], ["C", "4e", 0.2183, 0.5477, 0.6569], ["H", "4e", 0.0084, 0.1738, 0.3822], ["H", "4e", 0.2744, 0.7452, 0.3562], ["H", "4e", 0.2937, 0.0684, 0.449], ["H", "4e", 0.5111, 0.7171, 0.5625], ["O", "4e", 0.4129, 0.5857, 0.7971], ["N", "4e", 0.1497, 0.1084, 0.3407], ["N", "4e", 0.2539, 0.7103, 0.4878]], "relaxed_in": "r²SCAN+rVV10", "starting_structure": "a measured one from the Crystallography Open Database"}, "values": {"r²SCAN_gap_without_the_coupling_eV": 0.61, "r²SCAN_gap_with_the_coupling_eV": 0.61, "valence_top_at": "near k = (0.19, 0, 0.08)", "conduction_bottom_at": "near k = (0.1, 0, 0.15)", "valence_spin_splitting_meV": 0, "valence_spin_splitting_coefficient_α_eV_Å": 0, "conduction_spin_splitting_meV": 0, "conduction_spin_splitting_coefficient_α_eV_Å": 0}, "ground_state": {"method": "r²SCAN+rVV10", "program": "dft", "energy_above_hull_meV_per_atom": 161, "magnetic_order": "none"}, "notes_on_the_results": {"notes": ["Without the coupling, neither edge is a threefold level that lies clear of the other bands, so no split-off energy is given.", "The remaining notes are on the crystal's structure and ground state.", "Its volume ends 6% smaller than in the measured structure from which it began. The calculation leaves out thermal and zero-point expansion.", "In our tests on crystals of molecules, so narrow a gap in r²SCAN+rVV10 was typically 25 to 40% narrower than HSE06's, which may itself be too narrow."]}, "run_times": {"this_property": ["r²SCAN single point, 2 runs (40 atoms): 7 s (32 k-points) and 34 s (128 k-points) on 4 vCPUs (Intel Xeon 6975P-C).", "r²SCAN single point with band energies (40 atoms, 72 k-points, bands at 150 k-points): 16 s on 16 vCPUs (AMD EPYC).", "r²SCAN single point with band energies, 2 runs (40 atoms, 72 k-points): 16 s (bands at 25 k-points) and 25 s (bands at 35 k-points) on 4 vCPUs (AMD EPYC).", "r²SCAN+SOC single point with band energies (40 atoms, 56 k-points, with a search for the band edges over many further k-points): 58 s on 16 vCPUs (AMD EPYC).", "Together these used 25 vCPU-minutes."]}}